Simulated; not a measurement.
{"material": "GaN with Sc on 41.7% of the cation sites, with the dopants confined to every second basal plane, stress-free", "wanted": "its permittivity, stiffness and piezoelectric constants", "series": ["GaN with 20 Sc on cation sites, in a cell of 48 formula units, stress-free: the dopants' arrangement changes", "GaN with n Sc on cation sites, in a cell of 48 formula units, with the dopants confined to every second basal plane, stress-free: the number n changes"], "method": "Plane-wave PAW DFT in our DFT code, at 0 K, in a neutral periodic cell of 48 formula units, Ga28Sc20N48, with a smooth cutoff centred at 570 eV (510 in HSE06). Structures were searched with the learned potential PET-MAD, and relaxed on the forces of r²SCAN+rVV10. The cell's a and c are relaxed, and it keeps its hexagonal shape. Values in r²SCAN, PBEsol, LDA and HSE06 are each relaxed again in that functional, on its own lattice. Gaps are between the last filled and the first empty level on four k-points that include Γ, after a search for lower electronic states. Optical permittivities and Born charges are by perturbation theory, on k-points that our DFT code refines. The ions' harmonic response, the stiffness and the Berry phases are by finite differences on a shifted 2×2×2 k-mesh, and in HSE06 on those four points.", "definitions": "Permittivities are relative and at fixed strain, stiffnesses are at fixed field, and piezoelectric constants are the proper ones. All are those of one domain, with no part from moving walls, hopping defects or a change of phase. Axis 3 is c, from a cation to the anion that it bonds along c, and the tensors are averaged about it. d33f = e33/C33 and e31f = e31 − e33·C13/C33 are a clamped film's, kt² = e33²/(e33² + ε₀·ε33·C33), and the sound speed is the longitudinal one at open circuit. The effective polar frequency is that at which one vibration with all the Born charges' strength would give the ions' part of the permittivity. The shifts are means along axis 3, for a field or a strain along it, and linearity is tested only there. Coordinations are Hoppe's effective ones.", "known_errors": ["Mean errors of r²SCAN+rVV10 against measurements at room temperature, with marks that were set beforehand: undoped wurtzites' stiffness, 5% on 15 values (mark 10%); undoped wurtzites' piezoelectric constants, 17% on 6 values (mark 20%); undoped wurtzites' static permittivity, 8% on 5 values (mark 15%); d33 in wurtzite alloys other than AlScN, 57% on 4 values (mark 30%), which misses; their gain in d33, 37% on 6 changes with doping (mark 50%); wurtzites' optical permittivity, 12% on 11 values (mark 10%) and 37% on 5 changes with doping (mark 50%), which misses.", "For GaN alone, the sizes were off by these amounts: static permittivity +0 to +1% (2 values); stiffness −2 to +5% (5 values); optical permittivity +1% (1 value).", "Most alloys' measured values are films' or resonators', and laboratories differ by up to about half, so that error may not all be the method's. Strained films, GaN's piezoelectric constants and hosts other than AlN, GaN and ZnO weren't checked against measurements.", "Against denser k-meshes, in three alloys, the semilocal permittivities, stiffnesses and e33 moved by 0.2% at most, and the shears' e by under 2%.", "In 8 polar cells VASP, along our DFT code's patterns of shifts, differed on average by 12.6% in the ions' part of ε33, 1.2% in e33 and 0.3% in C33.", "In 12 nitride alloys, the standard deviation between two or three quasi-random arrangements was 0 to 8% in e33, 1 to 12% in d33f and 0 to 5% in ε33."], "phases": {"wurtzite": {"static_permittivity_33": {"r²SCAN+rVV10": 12.71, "r²SCAN": 12.75, "PBEsol": 13.61, "LDA": 13.29, "HSE06": 12.31}, "static_permittivity_11": {"r²SCAN+rVV10": 11.31, "r²SCAN": 11.41, "PBEsol": 11.96, "LDA": 11.62, "HSE06": 10.9}, "optical_permittivity_33": {"r²SCAN+rVV10": 5.89, "r²SCAN": 5.87, "PBEsol": 6.45, "LDA": 6.38, "HSE06": 5.47}, "optical_permittivity_11": {"r²SCAN+rVV10": 5.99, "r²SCAN": 5.98, "PBEsol": 6.52, "LDA": 6.43, "HSE06": 5.55}, "e33_C_per_m2": {"r²SCAN+rVV10": 1.46, "r²SCAN": 1.36, "PBEsol": 1.44, "LDA": 1.53, "HSE06": 1.4}, "e31_C_per_m2": {"r²SCAN+rVV10": -0.41, "r²SCAN": -0.38, "PBEsol": -0.4, "LDA": -0.43, "HSE06": -0.39}, "e15_C_per_m2": {"r²SCAN+rVV10": -0.31, "r²SCAN": -0.28, "PBEsol": -0.3, "LDA": -0.32, "HSE06": -0.29}, "d33_pm_per_V": {"r²SCAN+rVV10": 10.8, "r²SCAN": 9.6, "PBEsol": 11.2, "LDA": 11.8, "HSE06": 9.7}, "d31_pm_per_V": {"r²SCAN+rVV10": -4.3, "r²SCAN": -3.8, "PBEsol": -4.4, "LDA": -4.7, "HSE06": -3.8}, "d15_pm_per_V": {"r²SCAN+rVV10": -5.0, "r²SCAN": -4.6, "PBEsol": -5.3, "LDA": -5.5, "HSE06": -4.3}, "d33f_pm_per_V": {"r²SCAN+rVV10": 6.3, "r²SCAN": 5.79, "PBEsol": 6.52, "LDA": 6.64, "HSE06": 5.88}, "e31f_C_per_m2": {"r²SCAN+rVV10": -1.18, "r²SCAN": -1.06, "PBEsol": -1.17, "LDA": -1.27, "HSE06": -1.09}, "thickness_coupling_kt2_percent": {"r²SCAN+rVV10": 7.6, "r²SCAN": 6.5, "PBEsol": 7.2, "LDA": 8.0, "HSE06": 7.0}, "C33_GPa": {"r²SCAN+rVV10": 232, "r²SCAN": 234, "PBEsol": 220, "LDA": 231, "HSE06": 237}, "C11_GPa": {"r²SCAN+rVV10": 277, "r²SCAN": 275, "PBEsol": 265, "LDA": 281, "HSE06": 282}, "C12_GPa": {"r²SCAN+rVV10": 128, "r²SCAN": 124, "PBEsol": 123, "LDA": 132, "HSE06": 126}, "C13_GPa": {"r²SCAN+rVV10": 122, "r²SCAN": 118, "PBEsol": 118, "LDA": 127, "HSE06": 119}, "C44_GPa": {"r²SCAN+rVV10": 61, "r²SCAN": 62, "PBEsol": 57, "LDA": 59, "HSE06": 66}, "sound_speed_along_c_km_per_s": {"r²SCAN+rVV10": 7.19, "r²SCAN": 7.21, "PBEsol": 6.99, "LDA": 7.08, "HSE06": 7.26}, "gap_eV": {"r²SCAN+rVV10": 2.7, "r²SCAN": 2.71, "PBEsol": 2.25, "LDA": 2.42, "HSE06": 3.52}, "lattice_constants_A": {"r²SCAN+rVV10": [3.326, 5.235], "r²SCAN": [3.332, 5.252], "PBEsol": [3.324, 5.233], "LDA": [3.294, 5.186], "HSE06": [3.331, 5.244]}, "what_explains_them_in_r²SCAN+rVV10": {"c_over_a": 1.574, "mean_u": 0.3862, "least_and_most_buckling_of_a_column_A": [0.48, 0.68], "volume_per_cation_site_A3": 25.08, "density_g_per_cm3": 4.86, "by_element": {"Sc": {"coordination": 4.0, "bond_A": 2.058, "bader_charge_e": 1.88, "born_charge_11_33_e": [3.14, 3.22], "shift_against_N_pm_per_MV_per_cm": 0.35, "shift_against_N_pm_per_percent_of_strain": 1.48}, "Ga": {"coordination": 4.0, "bond_A": 1.978, "bader_charge_e": 1.63, "born_charge_11_33_e": [2.76, 2.8], "shift_against_N_pm_per_MV_per_cm": 0.29, "shift_against_N_pm_per_percent_of_strain": 1.07}, "N": {"coordination": 3.9, "bond_A": 2.007, "bader_charge_e": -1.73, "born_charge_11_33_e": [-2.91, -2.98]}}, "effective_polar_frequency_11_33_per_cm": [531, 479], "ions'_part_of_the_permittivity_33": {"linear": 6.81, "between fields of ±1 MV/cm": 6.82}, "with_the_ions_clamped": {"e33_C_per_m2": -0.92, "C33_GPa": 334}, "ions'_part_of_e33_C_per_m2": {"linear": 2.38, "between strains of ±0.5%": 2.38}}}}, "changes": {"from": "GaN with Sc on 41.7% of the cation sites, stress-free", "the wurtzite phase's static permittivity along c": {"r²SCAN+rVV10": -1.07, "r²SCAN": -1.03, "PBEsol": -0.95, "LDA": -0.96, "HSE06": -0.96, "methods_agree_on_the_sign": "yes"}, "the wurtzite phase's e33, in C/m²": {"r²SCAN+rVV10": -0.53, "r²SCAN": -0.5, "PBEsol": -0.52, "LDA": -0.58, "HSE06": -0.47, "methods_agree_on_the_sign": "yes"}, "the wurtzite phase's d33 with its plane clamped, in pm/V": {"r²SCAN+rVV10": -3.63, "r²SCAN": -3.28, "PBEsol": -3.75, "LDA": -4.11, "HSE06": -3.07, "methods_agree_on_the_sign": "yes"}, "the wurtzite phase's thickness coupling kt², in %": {"r²SCAN+rVV10": -6.3, "r²SCAN": -5.6, "PBEsol": -6.3, "LDA": -7.2, "HSE06": -5.4, "methods_agree_on_the_sign": "yes"}, "the wurtzite phase's C33, in GPa": {"r²SCAN+rVV10": 31, "r²SCAN": 29, "PBEsol": 29, "LDA": 35, "HSE06": 28, "methods_agree_on_the_sign": "yes"}}, "r²SCAN+rVV10_structure_of_the_wurtzite_phase": {"cell_A": [[9.979, 0.0, 0.0], [0.0, 11.523, 0.0], [0.0, 0.0, 10.47]], "fractional_positions": {"Sc": "0.9972 0.0002 0.9995; 0.1665 0.2498 0.9960; 0.9977 0.9995 0.4945; 0.9979 0.5007 0.9990; 0.1659 0.7504 0.9969; 0.9974 0.5000 0.4945; 0.1640 0.7502 0.4982; 0.3352 0.0011 0.9959; 0.5031 0.2517 0.0000; 0.3331 0.0038 0.4985; 0.5022 0.2479 0.4935; 0.3351 0.4995 0.9957; 0.5014 0.7471 0.0002; 0.3341 0.4961 0.4987; 0.5034 0.7528 0.4936; 0.6672 0.9988 0.9955; 0.8311 0.2517 0.9960; 0.8357 0.2481 0.4981; 0.8317 0.7474 0.9952; 0.6690 0.5027 0.4966", "Ga": "0.0027 0.1682 0.2551; 0.1667 0.4141 0.2550; 0.1663 0.2509 0.5022; 0.0001 0.1666 0.7499; 0.1656 0.4167 0.7501; 0.9965 0.6691 0.2553; 0.1669 0.9169 0.2529; 0.9990 0.6663 0.7492; 0.1660 0.9176 0.7526; 0.3305 0.1685 0.2550; 0.5013 0.4171 0.2505; 0.3345 0.1685 0.7498; 0.5038 0.4174 0.7542; 0.3325 0.6658 0.2539; 0.5021 0.9193 0.2550; 0.3342 0.6668 0.7517; 0.5005 0.9155 0.7499; 0.6688 0.1620 0.2552; 0.8326 0.4161 0.2499; 0.6678 0.9966 0.5024; 0.6664 0.1664 0.7490; 0.8307 0.4185 0.7544; 0.6668 0.5009 0.0010; 0.6701 0.6682 0.2525; 0.8296 0.9145 0.2569; 0.8307 0.7519 0.5019; 0.6660 0.6640 0.7516; 0.8331 0.9159 0.7474", "N": "0.9976 0.9999 0.2050; 0.1665 0.2502 0.1967; 0.0098 0.1705 0.4406; 0.1654 0.4089 0.4407; 0.9999 0.0000 0.6968; 0.1667 0.2502 0.6925; 0.9987 0.1671 0.9349; 0.1651 0.4167 0.9352; 0.0007 0.5011 0.2033; 0.1656 0.7496 0.2015; 0.9888 0.6726 0.4409; 0.1675 0.9170 0.4379; 0.9984 0.4994 0.6979; 0.1667 0.7505 0.7009; 0.9994 0.6663 0.9340; 0.1656 0.9188 0.9382; 0.3338 0.0013 0.2010; 0.5017 0.2482 0.2042; 0.3244 0.1734 0.4405; 0.5037 0.4168 0.4349; 0.3335 0.0005 0.7010; 0.5009 0.2515 0.6968; 0.3359 0.1696 0.9349; 0.5101 0.4207 0.9401; 0.3327 0.4990 0.1999; 0.5000 0.7508 0.2045; 0.3328 0.6649 0.4394; 0.5068 0.9242 0.4405; 0.3346 0.4992 0.7020; 0.5008 0.7491 0.6972; 0.3337 0.6670 0.9373; 0.5012 0.9137 0.9350; 0.6676 0.9985 0.1967; 0.8336 0.2484 0.2003; 0.6710 0.1542 0.4407; 0.8314 0.4145 0.4341; 0.6665 0.9995 0.6920; 0.8334 0.2514 0.7007; 0.6661 0.1656 0.9338; 0.8245 0.4221 0.9401; 0.6671 0.5014 0.1918; 0.8335 0.7513 0.1959; 0.6759 0.6717 0.4371; 0.8235 0.9115 0.4435; 0.6669 0.4998 0.6963; 0.8318 0.7491 0.6921; 0.6659 0.6574 0.9369; 0.8329 0.9144 0.9319"}}, "run_times": ["one phase's search with PET-MAD, and its r²SCAN+rVV10 relaxations in our DFT code, 2 runs (96 atoms): 112 to 147 s each on 8 vCPUs (AMD EPYC, Intel Xeon).", "r²SCAN+rVV10 relaxations and responses to fields and strains, for 1 phase, in our DFT code (96 atoms): 115 s on one H200.", "the phases relaxed again in r²SCAN, in our DFT code, with steps from PET-MAD (96 atoms): 57 s on 8 vCPUs (AMD EPYC).", "r²SCAN relaxations and responses to fields and strains, for 1 phase, in our DFT code (96 atoms): 84 s on one H200.", "the phases relaxed again in PBEsol, in our DFT code, with steps from PET-MAD (96 atoms): 45 s on 8 vCPUs (AMD EPYC).", "PBEsol relaxations and responses to fields and strains, for 1 phase, in our DFT code (96 atoms): 62 s on one H200.", "the phases relaxed again in LDA, in our DFT code, with steps from PET-MAD (96 atoms): 72 s on 8 vCPUs (AMD EPYC).", "LDA relaxations and responses to fields and strains, for 1 phase, in our DFT code (96 atoms): 61 s on one H200.", "HSE06 relaxations and responses to fields and strains, for 1 phase, in our DFT code (96 atoms): 221 s on one H200."]}